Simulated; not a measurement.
{"formula": "MgPd9Zn2", "space_group": "P4/mmm", "property": "Bader charges", "method": {"name": "r²SCAN, with Bader's analysis of the density", "program": "our DFT code", "known_error": "In our tests on over 100 crystals, our DFT code's and VASP's mean charges of an element differed by 0.01 e in the median, and by about 0.3 e at most, in perchlorates, where our DFT code's match a calculation with all the electrons."}, "notes": ["Sites are numbered by element in the order of the structure's list, and are given only where an element's atoms differ by 0.05 e or more.", "A Bader charge is not an oxidation state: in a salt it's usually smaller, and in an alloy it also counts how the atoms share the space.", "Our own script averages the atoms' charges, and gives any maximum of the density on a bond between two like atoms of a non-metal or metalloid to those atoms.", "Electrons between the atoms, as in an electride, count as an atom's unless the density has a maximum there."], "values": {"mean_charges_e": {"Mg": 1.62, "Pd": -0.31, "Zn": 0.58}, "charges_of_unlike_sites_e": {"Pd1": -0.57, "Pd2": -0.2, "Pd3": -0.19, "Pd4": -0.36}, "mean_basin_volumes_Å3": {"Mg": 5.3, "Pd": 16.6, "Zn": 11.2}}, "structure": {"cell": {"a": 3.893, "c": 11.667}, "sites": [["Mg", "1a", 0, 0, 0], ["Pd", "1c", 0.5, 0.5, 0], ["Pd", "2e", 0, 0.5, 0.5], ["Pd", "2h", 0.5, 0.5, 0.3349], ["Pd", "4i", 0, 0.5, 0.1713], ["Zn", "2g", 0, 0, 0.3366]], "relaxed_in": "r²SCAN", "starting_structure": "a calculated one from the Alexandria database"}, "ground_state": {"method": "r²SCAN", "program": "our DFT code", "energy_above_hull_meV_per_atom": 44, "magnetic_order": "none"}, "run_times": {"this_property": ["Our DFT code, r²SCAN single point with Bader charges (12 atoms, 486 k-points): 64 s on 4 vCPUs (Intel Xeon)."]}}